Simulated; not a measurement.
{"formula": "TcOI2", "space_group": "Immm", "property": "relaxed structure and formation energy", "method": {"name": "r²SCAN+rVV10", "program": "dft", "known_error": "On layered crystals in our tests, it missed measured formation enthalpies by 0.08 eV per atom and volumes by 1.9% on average. Its competing phases and elements may have used any of our builds. Put on one zero, their energies agreed within 0.13 meV per atom in nine of ten, but about one magnetic run in fifty ended in another state."}, "notes": ["A learned potential took the relaxation's first steps, and DFT finished it. No distortion of lower symmetry was looked for, except any that an order of spins or orbitals brings, so the crystal may be unstable against one.", "The values with spin–orbit coupling rest on a further run, with no atom moved. All the others leave it out.", "The hull is built from a list of measured and predicted phases of these elements, in the same method. Most of those were relaxed by a learned potential and then loosely by DFT, which in a few left the potential's cell as it was.", "In our tests the cohesive energies of 22 transition metals missed by 0.4 eV per atom on average, and a compound carries its elements' errors in proportion.", "The density takes Tc's mass number as 98.", "The states at the Fermi level are averaged over about 0.1 eV.", "The formation energy is relative to hcp Tc, O₂ molecules and solid I₂.", "Our list of phases has no other structure of this formula, so none was compared.", "Technetium has no stable isotope, so this crystal is radioactive."], "caution": "Some of these results are doubtful; see the notes after them.", "values": {"formation_energy_eV_per_atom": -0.694, "energy_above_hull_meV_per_atom": 86, "cohesive_energy_eV_per_atom": 3.79, "band_gap_eV": 0.0, "states_at_fermi_level_per_eV_per_atom": 0.58, "unenhanced_sommerfeld_coefficient_mJ_per_K2_per_mol_of_atoms": 1.36, "density_g_per_cm3": 6.13, "volume_Å3_per_atom": 24.91, "magnetic_order": "none", "list_of_orders": [{"order": "spins opposed in all of the Tc–Tc pairs at 4.05 Å (0.4 μB on Tc)", "energy_meV_per_magnetic_atom": -28}, {"order": "no moments", "energy_meV_per_magnetic_atom": 0}], "formation_energy_with_spin_orbit_eV_per_atom": -0.686, "band_gap_with_spin_orbit_eV": 0.0, "states_at_fermi_level_with_spin_orbit_per_eV_per_atom": 0.62, "dimensions_of_bonding": 2, "is_polar": false, "nearest_neighbours_Å": {"Tc–O": 1.86, "Tc–I": 2.74}, "neighbours": {"Tc": "2 O at 1.86 Å (180° apart) and 4 I at 2.74 Å [TcO₂I₄ octahedron, angles 85 to 95°]", "O": "2 Tc at 1.86 Å (180° apart)", "I": "2 Tc at 2.74 Å (95° apart)"}, "shortest_distances_of_other_pairs_Å": {"Tc–Tc": 3.72}, "lowest_mixture_of_other_formulas": [{"formula": "TcI4", "space_group": "Pbca", "share_of_atoms": 0.625, "formation_energy_eV_per_atom": -0.215, "structure_is_by_analogy": true}, {"formula": "TcO2", "space_group": "Pbcn", "share_of_atoms": 0.375, "formation_energy_eV_per_atom": -1.719, "structure_is_by_analogy": true}], "energy_above_that_mixture_meV_per_atom": 86}, "structure": {"cell": {"a": 3.716, "b": 4.054, "c": 13.231}, "sites": [["Tc", "2a", 0, 0, 0], ["O", "2b", 0, 0.5, 0.5], ["I", "4j", 0.5, 0, 0.3604]], "relaxed_in": "r²SCAN+rVV10", "before_relaxation": {"source": "a calculated one from the Alexandria database", "space_group": "C2/m", "cell": {"a": 15.576, "b": 4.103, "c": 3.759, "beta": 90.75}, "sites": [["Tc", "2a", 0, 0, 0], ["O", "2c", 0, 0, 0.5], ["I", "4i", 0.3812, 0, 0.9936]]}}, "notes_on_the_results": {"notes": ["The crystal's relaxation moved far from the starting structure.", "The crystal's relaxation began in space group C2/m with 4 atoms in the primitive cell, and ended within 0.03 Å of the higher symmetry of space group Immm.", "Through its 2 O and 4 I, Tc shares edges with 2 Tc, and corners with 2 Tc (Tc–O–Tc 180°).", "The strongest bonds, judged by their lengths, form layers, and the shortest contact between those is I–I at 4.01 Å.", "This is the lowest state found from six collinear starts. The list's distances and energies, per Tc, are from rougher runs with fewer k-points, on the structure relaxed from parallel spins. With the two compared states relaxed and with the full k-points, the lowest of them loses its moments."]}, "run_times": {"relaxation_and_ground_state": ["The learned potential PET-MAD, first guess at the structure, which DFT may not use (4 atoms): 15 s on 4 vCPUs (AMD EPYC).", "r²SCAN+rVV10 single point, 8 runs: from 6 s (4 atoms, 240 k-points, light settings) to 15 s (4 atoms, 240 k-points, spin-polarised, light settings) on 4 vCPUs (Intel Xeon), summing to 82 s.", "r²SCAN+rVV10 single point, 3 runs (8 atoms, spin-polarised, light settings): from 3 s (120 k-points) to 6 s (128 k-points) on 16 vCPUs (AMD EPYC), summing to 13 s.", "r²SCAN+rVV10 relaxation, 7 runs: from 5 s (4 atoms, 405 k-points, 5 steps) to 27 s (8 atoms, 216 k-points, spin-polarised, 6 steps) on 16 vCPUs, summing to 2.2 min.", "r²SCAN+rVV10 relaxation, 3 runs (8 atoms, spin-polarised): from 6.0 min (216 k-points, 7 steps) to 7.7 min (200 k-points, 10 steps) on 32 vCPUs (Intel Xeon), summing to 20 min.", "r²SCAN+rVV10 relaxation (4 atoms, 2,304 k-points, 6 steps): 2.5 min on 16 vCPUs (AMD EPYC).", "r²SCAN+rVV10 single point, 2 runs (8 atoms, 480 k-points, spin-polarised): 43 s to 3.4 min each on 16 vCPUs.", "r²SCAN+rVV10 single point with band energies (4 atoms, 480 k-points, bands at 363 k-points): 5 s on 16 vCPUs (AMD EPYC).", "r²SCAN+rVV10 single point with density of states (4 atoms, 1,728 k-points): 11 s on 16 vCPUs (AMD EPYC).", "r²SCAN+rVV10+SOC single point with density of states (4 atoms, 1,728 k-points): 18 s on 16 vCPUs (AMD EPYC).", "Together these used 13 vCPU-hours."]}}